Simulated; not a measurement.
{"formula": "Mg2Pt9Bi", "space_group": "P4/mmm", "property": "plasma frequency and Fermi velocity", "method": {"name": "r²SCAN", "program": "The DFT code and BoltzTraP2 26.3.1", "known_error": "In our tests on 28 metals, its plasma frequencies missed the measured ones by 13% in the median and were mostly too high, most of all in the magnets Fe and FeSn, at 1.7 and 2.6 times the measured."}, "notes": ["BoltzTraP2 interpolated the bands from 1791 irreducible k-points. The sums over the Fermi surface are at 300 K, without spin–orbit coupling. The plasma frequency is Drude's, unscreened. All electrons are taken to have one mean free path λ, which isn't calculated. Correlations that make electrons heavier are left out."], "structure": {"cell": {"a": 3.976, "c": 12.106}, "sites": [["Mg", "2g", 0, 0, 0.3423], ["Pt", "1c", 0.5, 0.5, 0], ["Pt", "2e", 0, 0.5, 0.5], ["Pt", "2h", 0.5, 0.5, 0.3401], ["Pt", "4i", 0, 0.5, 0.1815], ["Bi", "1a", 0, 0, 0]], "relaxed_in": "r²SCAN", "starting_structure": "a calculated one from the Alexandria database"}, "values": {"plasma_frequency_eV": 3.74, "rms_fermi_velocity_1e5_m_per_s": 3.73, "resistivity_times_mean_free_path_1e-16_ohm_m2": 14.5, "lowest_plasma_frequency_eV": 2.73, "highest_plasma_frequency_eV": 4.16, "resistivity_times_mean_free_path_along_best_axis_1e-16_ohm_m2": 11.7, "resistivity_times_mean_free_path_along_worst_axis_1e-16_ohm_m2": 27.5}, "ground_state": {"method": "r²SCAN", "program": "dft", "energy_above_hull_meV_per_atom": 28, "magnetic_order": "none"}, "notes_on_the_results": {"notes": ["The plasma frequency is 4.16 eV in the ab plane and 2.73 along c, with a root mean square of 3.74. On their own k-mesh, these sums have 0.61 states per eV and atom at the Fermi level.", "The resistivity times λ is 11.7 × 10⁻¹⁶ Ω m² in the ab plane and 27.5 along c, with a harmonic mean of 14.5."]}, "run_times": {"this_property": ["r²SCAN single point with band energies (12 atoms, 256 k-points, bands at 56 k-points): 30 s on 4 vCPUs (AMD EPYC).", "r²SCAN single point with band energies, 9 runs (12 atoms, 256 k-points): from 14 s (bands at 270 k-points) to 31 s (bands at 895 k-points) on 16 vCPUs, summing to 3.3 min.", "BoltzTraP2, band interpolation and Boltzmann transport, 5 runs (12 atoms, 9 bands): from 4 s (56 irreducible k-points) to 23 s (1,791 irreducible k-points) on 4 vCPUs (AMD EPYC), summing to 44 s.", "Together these used 57 vCPU-minutes."]}}